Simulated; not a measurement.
{"material": "Os(0001) on LiAlO₂(100) (γ-LiAlO₂ structure)", "family": "metal films on oxides and halides", "design": {"metal": "Os(0001)", "substrate": "LiAlO2(100)"}, "interface": "Os(0001) on LiAlO₂(100) (γ-LiAlO₂ structure)", "metal_structure": "hcp", "model": "A clean film on a clean face, at 0 K. It is strained to a common cell with at least six of its atoms to a layer, and never to a smaller one or a multiple of that, even where the two lattices match, so it usually meets the face at many different sites. The work of adhesion is the work to part them, or twice the metal's surface energy if that is less. The contact angle follows from it by the Young–Dupré equation.", "method": "r²SCAN+rVV10 with PAW, in the DFT code. The learned potential PET-MAD searched for the face's reconstruction and the film's placing, and DFT relaxed the lowest that it found, with the ceramic's lower half held and the film's outer layers rigid. There is no dipole correction. The search had left different reconstructions on the slab's top and its underside, and the film was laid on each. The first is the top's, and the second is the underside's, copied to the top. The work is counted from the more stable interface, which is the second, to the lower of the two bare slabs and of the two free films. The structures, the distances and the work before the sides relax are that interface's. The ceramic's surface energy is that of a slab with the lower of those two reconstructions on both sides, by r²SCAN+rVV10, with its own PAW datasets and a smooth cutoff centred on 540 eV. Each material's crystal, the ceramic's surface energy and the metal's were calculated once beforehand, and aren't among this design's timed runs. The crystals are from the DFT code, and a surface energy whose method isn't given above is from the DFT code.", "check_against_measurements": {"summary": "The work of adhesion was compared with published wetting, mostly read at second hand (Harding 1970, Ogino 1973, Li 1992, Gladkikh 2015, and others). Nearly all is of liquid drops, whose works were divided by 0.78, the median ratio of the liquids' measured tensions to the calculated surface energies. On 46 pairs, changes were 0.73 J/m² off, against 0.84 for predicting none, but changes of substrate alone were no better than predicting none, and Fe, Co and Ni on silica came out about 1 J/m² too low. So the least change is supported only for a change of metal. A single contact angle, fitted to all pairs, does better, at 0.60. Pairs that reacted in the laboratory were left out, though some are allowed here, such as Ti on MgO. The angle was not scored, and the height and the barrier are unchecked. Three pairs that were found later, on Y₂O₃ and BaTiO₃, were missed by 0.4 to 0.6 J/m², and leave those figures nearly as they are. Only 16 of the listed crystals were compared, so the rest are unchecked, as are films of Sb, Bi and compounds.", "properties": {"work of adhesion": {"bar": "missed, with an error in a change of 0.73 J/m² where at most 0.45 was allowed, and 73% of signs right where 80% were needed", "least_change_taken_as_resolved": "0.8 J/m²"}}, "failed": {"a work of adhesion's change between two substrates": "an error in a change of 0.68 J/m², against a bar of 0.45 and 0.60 for predicting no change"}}, "caution": "Some of these results are doubtful; see the notes after them.", "work_of_adhesion_J_per_m2": 0.96, "work_to_part_J_per_m2": 0.96, "work_to_part_before_sides_relax_J_per_m2": 2.24, "work_to_part_by_PET_MAD_J_per_m2": null, "given_back_as_sides_relax_J_per_m2": {"film": 0.08, "ceramic": 1.2}, "contact_angle_degrees": 137, "metal_surface_energy_J_per_m2": 3.64, "ceramic_surface_energy_mean_of_both_faces_J_per_m2": 1.15, "first_layer_above_highest_ceramic_atom_angstrom": 2.08, "first_layer_to_nearest_ceramic_atom": {"Os–O": {"least_angstrom": 2.2, "mean_angstrom": 2.82, "film_atoms": 15, "film_atoms_near_the_least": 5, "near_means_within_angstrom": 0.35}, "Os–Al": {"least_angstrom": 2.54, "mean_angstrom": 3.17, "film_atoms": 15, "film_atoms_near_the_least": 5, "near_means_within_angstrom": 0.35}, "Os–Li": {"least_angstrom": 2.74, "mean_angstrom": 3.25, "film_atoms": 15, "film_atoms_near_the_least": 5, "near_means_within_angstrom": 0.35}}, "in_the_top_angstrom_of_a_cell_of_the_bare_face": "4 O, 2 Li and 2 Al, for the reconstruction under the film", "area_angstrom2": 96.2, "film_principal_strains": [0.016, -0.0226], "angle_as_laid_between_film_shortest_in_plane_bond_and_face_shortest_repeat_degrees": 8.6, "k_mesh": [3, 2, 1], "electron_barrier_with_HSE06_edges_eV": 3.07, "ceramic_HSE06_gap_on_its_mesh_eV": 6.6, "barrier_range_over_the_middle_atoms_eV": 0.63, "barrier_definition": "The bulk's HSE06 conduction edge, lined up on the electrostatic potential at the slab's middle atoms, less the slab's r²SCAN+rVV10 Fermi level. The range is the span of those atoms' line-ups. That span is between single sites of a thin, relaxed slab, and isn't the mean's error. In 173 test designs the innermost atoms alone moved the mean by at most about 0.25 eV.", "crystals": ["LiAlO₂ is indexed in P41212, with a = 5.143 Å, c = 6.233 Å, as DFT relaxed it. It started from the Crystallography Open Database's entry 4002659, which PET-MAD relaxed first."], "structure_relaxed_by_PET_MAD": {"cell_angstrom": [[5.143, 6.233, 0.0], [-10.285, 6.233, 0.0], [0.0, 0.0, 28.215]], "elements": ["O", "O", "O", "Al", "Al", "Al", "Li", "Li", "Li", "O", "O", "O", "O", "O", "O", "Li", "Li", "Li", "Al", "Al", "Al", "O", "O", "O", "O", "O", "O", "Al", "Al", "Al", "Li", "Li", "Li", "O", "O", "O", "O", "O", "O", "Li", "Li", "Li", "Al", "Al", "Al", "O", "O", "O", "O", "O", "O", "Al", "Al", "Al", "Li", "Li", "Li", "O", "O", "O", "O", "O", "O", "Li", "Li", "Li", "Al", "Al", "Al", "O", "O", "O", "O", "O", "O", "Al", "Al", "Al", "Li", "Li", "Li", "O", "O", "O", "O", "O", "O", "Li", "Li", "Li", "Al", "Al", "Al", "O", "O", "O", "Os", "Os", "Os", "Os", "Os", "Os", "Os", "Os", "Os", "Os", "Os", "Os", "Os", "Os", "Os", "Os", "Os", "Os", "Os", "Os", "Os", "Os", "Os", "Os", "Os", "Os", "Os", "Os", "Os", "Os", "Os", "Os", "Os", "Os", "Os", "Os", "Os", "Os", "Os", "Os", "Os", "Os", "Os", "Os", "Os", "Os", "Os", "Os", "Os", "Os", "Os", "Os", "Os", "Os", "Os", "Os", "Os", "Os", "Os", "Os"], "positions_angstrom": [[-6.729, 4.711, 5.5], [3.556, 4.711, 5.5], [-1.586, 4.711, 5.5], [-3.351, 7.705, 5.856], [-8.494, 7.705, 5.856], [1.791, 7.705, 5.856], [-3.371, 10.859, 5.553], [1.772, 4.626, 5.553], [-3.371, 4.626, 5.553], [-1.681, 7.628, 5.662], [-6.823, 7.628, 5.662], [-1.681, 1.396, 5.662], [-4.282, 6.294, 5.994], [-9.425, 6.294, 5.994], [0.86, 6.294, 5.994], [-0.928, 9.353, 5.992], [-6.071, 9.353, 5.992], [-0.928, 3.12, 5.992], [-0.912, 6.111, 6.153], [-6.055, 6.111, 6.153], [4.23, 6.111, 6.153], [-4.086, 9.188, 6.252], [1.057, 2.955, 6.252], [-4.086, 2.955, 6.252], [-6.168, 6.112, 7.959], [4.117, 6.112, 7.959], [-1.026, 6.112, 7.959], [-4.287, 9.37, 8.02], [0.855, 3.137, 8.02], [-4.287, 3.137, 8.02], [-4.254, 6.19, 8.099], [-9.396, 6.19, 8.099], [0.889, 6.19, 8.099], [-0.87, 9.458, 8.186], [-6.012, 9.458, 8.186], [-0.87, 3.225, 8.186], [-3.424, 10.778, 8.563], [1.718, 4.545, 8.563], [-3.424, 4.545, 8.563], [-1.612, 7.791, 8.671], [-6.755, 7.791, 8.671], [-1.612, 1.558, 8.671], [-6.813, 4.675, 8.729], [3.472, 4.675, 8.729], [-1.671, 4.675, 8.729], [-3.638, 7.921, 8.777], [-8.781, 7.921, 8.777], [1.504, 7.921, 8.777], [-6.665, 4.798, 10.486], [3.65, 4.835, 10.483], [-1.498, 4.77, 10.489], [-3.47, 7.783, 10.544], [-8.584, 7.799, 10.557], [1.673, 7.754, 10.537], [-3.504, 10.908, 10.624], [1.657, 4.67, 10.627], [-3.487, 4.638, 10.727], [-1.722, 7.644, 10.704], [-6.837, 7.666, 10.692], [-1.713, 1.448, 10.717], [-4.298, 6.363, 11.139], [-9.407, 6.38, 11.18], [0.858, 6.32, 11.127], [-0.966, 9.341, 11.185], [-6.091, 9.38, 11.186], [-0.89, 3.115, 11.248], [-0.892, 6.208, 11.27], [-6.042, 6.22, 11.28], [4.263, 6.255, 11.304], [-4.032, 9.207, 11.412], [1.155, 2.98, 11.459], [-4.134, 2.899, 11.371], [-6.271, 6.089, 13.033], [4.054, 6.206, 13.06], [-1.144, 6.096, 13.012], [-4.33, 9.365, 13.159], [0.976, 3.134, 13.229], [-4.331, 3.052, 13.132], [-9.3, 6.298, 13.347], [0.781, 6.237, 13.357], [-4.283, 6.223, 13.261], [-0.944, 9.476, 13.216], [-6.076, 9.615, 13.115], [-0.801, 3.237, 13.278], [-3.404, 10.725, 13.814], [1.708, 4.65, 13.837], [-3.42, 4.518, 13.444], [-1.813, 7.776, 13.623], [-6.67, 7.838, 13.73], [-1.839, 1.626, 13.7], [-6.796, 4.68, 13.931], [3.485, 4.782, 13.91], [-1.722, 4.651, 13.85], [-3.946, 7.922, 14.09], [-8.526, 8.062, 14.152], [1.313, 7.868, 14.056], [-2.072, 7.808, 16.311], [-0.375, 9.888, 16.272], [-3.143, 10.345, 16.228], [-5.855, 10.701, 16.274], [1.372, 11.914, 16.297], [-1.346, 12.372, 16.264], [-4.172, 12.79, 16.314], [-6.827, 13.174, 16.303], [-9.545, 13.675, 16.153], [0.415, 14.407, 16.162], [-2.507, 14.811, 16.191], [-5.228, 15.285, 16.304], [-7.876, 15.718, 16.3], [-3.458, 17.333, 16.178], [-6.219, 17.822, 16.273], [-0.571, 8.317, 18.354], [1.112, 10.411, 18.39], [-1.628, 10.832, 18.354], [-4.362, 11.25, 18.385], [2.829, 12.499, 18.401], [0.111, 12.92, 18.358], [-2.639, 13.333, 18.362], [-5.395, 13.741, 18.403], [-8.139, 14.149, 18.357], [-3.358, 8.776, 18.349], [-0.938, 15.372, 18.33], [-3.673, 15.822, 18.34], [-6.421, 16.253, 18.377], [-7.125, 11.638, 18.358], [-4.672, 18.322, 18.338], [-2.074, 7.79, 20.56], [-0.36, 9.868, 20.56], [-3.103, 10.283, 20.56], [-5.845, 10.699, 20.56], [1.354, 11.946, 20.56], [-1.388, 12.361, 20.56], [-4.131, 12.777, 20.56], [-6.874, 13.192, 20.56], [-9.617, 13.608, 20.56], [0.326, 14.439, 20.56], [-2.417, 14.854, 20.56], [-5.16, 15.27, 20.56], [-7.902, 15.685, 20.56], [-3.446, 17.348, 20.56], [-6.188, 17.763, 20.56], [-0.588, 8.344, 22.715], [1.126, 10.422, 22.715], [-1.617, 10.838, 22.715], [-4.36, 11.253, 22.715], [2.84, 12.5, 22.715], [0.097, 12.915, 22.715], [-2.645, 13.331, 22.715], [-5.388, 13.746, 22.715], [-8.131, 14.162, 22.715], [-3.331, 8.76, 22.715], [-0.931, 15.408, 22.715], [-3.674, 15.824, 22.715], [-6.417, 16.239, 22.715], [-7.102, 11.668, 22.715], [-4.702, 18.317, 22.715]]}, "structure_relaxed_by_DFT": {"cell_angstrom": [[5.143, 6.233, 0.0], [-10.285, 6.233, 0.0], [0.0, 0.0, 28.215]], "elements": ["O", "O", "O", "Al", "Al", "Al", "Li", "Li", "Li", "O", "O", "O", "O", "O", "O", "Li", "Li", "Li", "Al", "Al", "Al", "O", "O", "O", "O", "O", "O", "Al", "Al", "Al", "Li", "Li", "Li", "O", "O", "O", "O", "O", "O", "Li", "Li", "Li", "Al", "Al", "Al", "O", "O", "O", "O", "O", "O", "Al", "Al", "Al", "Li", "Li", "Li", "O", "O", "O", "O", "O", "O", "Li", "Li", "Li", "Al", "Al", "Al", "O", "O", "O", "O", "O", "O", "Al", "Al", "Al", "Li", "Li", "Li", "O", "O", "O", "O", "O", "O", "Li", "Li", "Li", "Al", "Al", "Al", "O", "O", "O", "Os", "Os", "Os", "Os", "Os", "Os", "Os", "Os", "Os", "Os", "Os", "Os", "Os", "Os", "Os", "Os", "Os", "Os", "Os", "Os", "Os", "Os", "Os", "Os", "Os", "Os", "Os", "Os", "Os", "Os", "Os", "Os", "Os", "Os", "Os", "Os", "Os", "Os", "Os", "Os", "Os", "Os", "Os", "Os", "Os", "Os", "Os", "Os", "Os", "Os", "Os", "Os", "Os", "Os", "Os", "Os", "Os", "Os", "Os", "Os"], "positions_angstrom": [[-6.729, 4.711, 5.5], [3.556, 4.711, 5.5], [-1.586, 4.711, 5.5], [-3.351, 7.705, 5.856], [-8.494, 7.705, 5.856], [1.791, 7.705, 5.856], [-3.371, 10.859, 5.553], [1.772, 4.626, 5.553], [-3.371, 4.626, 5.553], [-1.681, 7.628, 5.662], [-6.823, 7.628, 5.662], [-1.681, 1.396, 5.662], [-4.282, 6.294, 5.994], [-9.425, 6.294, 5.994], [0.86, 6.294, 5.994], [-0.928, 9.353, 5.992], [-6.071, 9.353, 5.992], [-0.928, 3.12, 5.992], [-0.912, 6.111, 6.153], [-6.055, 6.111, 6.153], [4.23, 6.111, 6.153], [-4.086, 9.188, 6.252], [1.057, 2.955, 6.252], [-4.086, 2.955, 6.252], [-6.168, 6.112, 7.959], [4.117, 6.112, 7.959], [-1.026, 6.112, 7.959], [-4.287, 9.37, 8.02], [0.855, 3.137, 8.02], [-4.287, 3.137, 8.02], [-4.254, 6.19, 8.099], [-9.396, 6.19, 8.099], [0.889, 6.19, 8.099], [-0.87, 9.458, 8.186], [-6.012, 9.458, 8.186], [-0.87, 3.225, 8.186], [-3.424, 10.778, 8.563], [1.718, 4.545, 8.563], [-3.424, 4.545, 8.563], [-1.612, 7.791, 8.671], [-6.755, 7.791, 8.671], [-1.612, 1.558, 8.671], [-6.813, 4.675, 8.729], [3.472, 4.675, 8.729], [-1.671, 4.675, 8.729], [-3.638, 7.921, 8.777], [-8.781, 7.921, 8.777], [1.504, 7.921, 8.777], [-6.652, 4.799, 10.479], [3.656, 4.835, 10.479], [-1.489, 4.779, 10.485], [-3.45, 7.789, 10.542], [-8.574, 7.806, 10.553], [1.696, 7.771, 10.537], [-3.489, 10.904, 10.631], [1.67, 4.67, 10.63], [-3.476, 4.65, 10.707], [-1.698, 7.66, 10.678], [-6.825, 7.677, 10.658], [-1.69, 1.457, 10.7], [-4.278, 6.367, 11.139], [-9.39, 6.38, 11.18], [0.887, 6.332, 11.127], [-0.937, 9.358, 11.193], [-6.076, 9.381, 11.178], [-0.882, 3.128, 11.255], [-0.869, 6.223, 11.243], [-6.032, 6.233, 11.25], [4.273, 6.257, 11.291], [-3.999, 9.202, 11.433], [1.175, 2.982, 11.47], [-4.079, 2.919, 11.397], [-6.29, 6.123, 12.983], [4.055, 6.204, 13.038], [-1.116, 6.135, 12.974], [-4.333, 9.367, 13.174], [0.974, 3.154, 13.236], [-4.3, 3.091, 13.154], [-9.284, 6.302, 13.28], [0.834, 6.264, 13.302], [-4.281, 6.246, 13.227], [-0.907, 9.523, 13.209], [-6.076, 9.606, 13.084], [-0.797, 3.276, 13.274], [-3.395, 10.713, 13.842], [1.722, 4.656, 13.86], [-3.408, 4.555, 13.535], [-1.742, 7.819, 13.577], [-6.703, 7.843, 13.688], [-1.794, 1.641, 13.662], [-6.785, 4.727, 13.912], [3.512, 4.773, 13.902], [-1.684, 4.72, 13.849], [-3.978, 7.929, 14.131], [-8.565, 8.062, 14.171], [1.337, 7.903, 14.085], [-2.11, 7.777, 16.294], [-0.433, 9.857, 16.27], [-3.173, 10.314, 16.225], [-5.901, 10.693, 16.271], [1.329, 11.891, 16.288], [-1.382, 12.317, 16.256], [-4.183, 12.77, 16.298], [-6.873, 13.16, 16.295], [-9.6, 13.636, 16.159], [0.376, 14.381, 16.169], [-2.517, 14.792, 16.202], [-5.254, 15.252, 16.292], [-7.916, 15.665, 16.286], [-3.492, 17.318, 16.184], [-6.24, 17.779, 16.269], [-0.628, 8.297, 18.334], [1.08, 10.382, 18.366], [-1.652, 10.812, 18.339], [-4.407, 11.224, 18.359], [2.81, 12.468, 18.372], [0.059, 12.893, 18.346], [-2.662, 13.302, 18.356], [-5.435, 13.714, 18.361], [-8.171, 14.123, 18.346], [-3.378, 8.738, 18.341], [-0.963, 15.36, 18.323], [-3.7, 15.792, 18.34], [-6.447, 16.22, 18.339], [-7.143, 11.619, 18.355], [-4.724, 18.295, 18.336], [-2.111, 7.772, 20.496], [-0.397, 9.849, 20.496], [-3.14, 10.265, 20.496], [-5.882, 10.68, 20.496], [1.318, 11.927, 20.496], [-1.425, 12.342, 20.496], [-4.168, 12.758, 20.496], [-6.911, 13.173, 20.496], [-9.654, 13.589, 20.496], [0.289, 14.42, 20.496], [-2.454, 14.836, 20.496], [-5.197, 15.251, 20.496], [-7.939, 15.667, 20.496], [-3.482, 17.329, 20.496], [-6.225, 17.744, 20.496], [-0.625, 8.326, 22.651], [1.089, 10.403, 22.651], [-1.654, 10.819, 22.651], [-4.397, 11.234, 22.651], [2.803, 12.481, 22.651], [0.06, 12.896, 22.651], [-2.682, 13.312, 22.651], [-5.425, 13.728, 22.651], [-8.168, 14.143, 22.651], [-3.368, 8.741, 22.651], [-0.968, 15.39, 22.651], [-3.711, 15.805, 22.651], [-6.454, 16.221, 22.651], [-7.139, 11.65, 22.651], [-4.739, 18.298, 22.651]]}, "notes_on_the_results": {"warnings": ["The ceramic's top, from which the height is taken, is at its highest O, and 0.45 Å above the bare face's. Of the atoms in its outer 1 Å, 5 of 12 O have risen by 0.27 to 0.45 Å, 4 of 6 Al have risen by 0.15 to 0.56 Å, 1 of 12 O has sunk by 0.17 Å and 1 of 6 Li has sunk by 0.13 Å. The rest have kept their heights within 0.1 Å.", "The film lies on a reconstruction that, when bare, is 0.44 J/m² above the other. The work to part assumes that the face has time to rebuild as it's bared, and would be 1.40 J/m² if it hadn't. A film that is laid cold may stay on the lower reconstruction, where it takes 0.59 J/m² to part.", "The face's reconstructions come from short searches, so the film or the bare face may prefer yet another."], "why_null": "work_to_part_by_PET_MAD_J_per_m2 wasn't calculated for the slabs that give the work to part."}, "run_times": ["search of a film's placings with PET-MAD (156 atoms): 148 s on 16 vCPUs (AMD EPYC).", "r²SCAN+rVV10 relaxation of a slab, 5 runs (60 to 156 atoms): 73 to 362 s each on 16 vCPUs (AMD EPYC, Intel Xeon).", "r²SCAN+rVV10 single point of a bare slab, 2 runs (96 atoms): 18 to 58 s each on 16 vCPUs (AMD EPYC, Intel Xeon).", "r²SCAN+rVV10 single point of a bare film in the DFT code, 2 runs (60 atoms): 92 to 112 s each on 16 vCPUs (Intel Xeon).", "r²SCAN+rVV10 single point of a joined cell, 2 runs (156 atoms): 80 to 216 s each on 16 vCPUs (Intel Xeon).", "r²SCAN+rVV10 single point of a crystal (16 atoms): 6 s on 16 vCPUs (Intel Xeon).", "HSE06 single point of a crystal (16 atoms): 14 s on 16 vCPUs (Intel Xeon).", "search of a film's placings with PET-MAD (156 atoms): 112 s on 16 vCPUs (Intel Xeon).", "r²SCAN+rVV10 relaxation of a joined cell (156 atoms): 279 s on 16 vCPUs (AMD EPYC).", "r²SCAN+rVV10 relaxation of a bare slab, 2 runs (96 atoms): 139 to 576 s each on 16 vCPUs (Intel Xeon).", "r²SCAN+rVV10 relaxation of a bare film in the DFT code, 2 runs (60 atoms): 153 to 549 s each on 16 vCPUs (Intel Xeon)."]}